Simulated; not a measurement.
{"formula": "Sr3Cu", "space_group": "Cmcm", "property": "Bader charges", "method": {"name": "r²SCAN+rVV10, with Bader's analysis of the density", "program": "our DFT code", "known_error": "In our tests on over 100 crystals, our DFT code's and VASP's mean charges of an element differed by 0.01 e in the median, and by about 0.3 e at most, in perchlorates, where our DFT code's match a calculation with all the electrons."}, "notes": ["A Bader charge is not an oxidation state: in a salt it's usually smaller, and in an alloy it also counts how the atoms share the space.", "Our own script averages the atoms' charges, and gives any maximum of the density on a bond between two like atoms of a non-metal or metalloid to those atoms.", "Electrons between the atoms, as in an electride, count as an atom's unless the density has a maximum there."], "caution": "The crystal's structure or ground state is in some doubt; see the notes after the results.", "values": {"mean_charges_e": {"Sr": 0.76, "Cu": -2.29}, "mean_basin_volumes_Å3": {"Sr": 36.0, "Cu": 54.4}}, "structure": {"cell": {"a": 4.272, "b": 14.125, "c": 10.77}, "sites": [["Sr", "4c", 0, 0.0888, 0.25], ["Sr", "8f", 0, 0.3565, 0.0717], ["Cu", "4c", 0, 0.7518, 0.25]], "relaxed_in": "r²SCAN+rVV10", "starting_structure": "a calculated one from the Alexandria database"}, "ground_state": {"method": "r²SCAN+rVV10", "program": "our DFT code", "energy_above_hull_meV_per_atom": 66, "magnetic_order": "none"}, "notes_on_the_results": {"notes": ["The remaining notes are on the crystal's structure and ground state.", "No moments are counted, by the atomic spheres and the net moment, but the run that gives the ground state's energy is spin-polarised, which the real crystal may not be. Its spin density's absolute value adds up to 0.29 μB per atom. Other results here may be for a state without spin."]}, "run_times": {"this_property": ["Our DFT code, r²SCAN+rVV10 single point with Bader charges, 2 runs (8 atoms, 288 k-points, spin-polarised): 3.2 to 5.4 min each on 16 vCPUs (AMD EPYC)."]}}